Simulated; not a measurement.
{"series": "Permittivity and gap: anatase TiO₂ with 1 Ga for Ti in 16 formula units, made neutral, in the lowest arrangement found, stress-free", "what_changes": "what makes it neutral", "about": "These values are gathered from the members' own records, and the series may have further members that aren't given here. A pair of members is compared in the methods that have both. The methods disagree on it if two put it in opposite orders, each by more than any stated margin, and it's otherwise too close to tell if one is within that margin. Signs are counted likewise. A percentage is null where the mean size is within the margin. Agreement between methods doesn't show that they're right.", "quantities": [{"quantity": "1000 over the mean static permittivity", "methods_and_checks": ["DFT in VASP at 0 K, in small ordered cells, from structures that the learned potential PET-MAD proposed. Each functional has its own relaxations. A ferroelectric cell's permittivity is that of one frozen domain. So a dopant or strain that makes it more polar can lower it here, and yet raise it at room temperature, by bringing the Curie point nearer. No such permittivity has a check against measurements. Of the checks against measurements that bear on such cells, r²SCAN+rVV10 passed 1 and missed 3, as the members' records say. It missed the check of changes with doping and alloying. A doped cell is one arrangement in one shape of cell, either of which can decide the sign of a change."], "members": [{"member": "1 Cl for O", "note": "By formal charges, its ions' shifts give a polarisation in µC/cm² of 3.8 in r²SCAN+rVV10, 4.1 in PBEsol and 3.8 in the LDA. Its own record lists a doubt.", "r²SCAN+rVV10": 22.5, "PBEsol": 21.0, "LDA": 24.0}, {"member": "1 P for Ti", "note": "As the cell repeats, its added Ga and P atoms form endless rows of sites under 4 Å apart. By formal charges, its ions' shifts give a polarisation in µC/cm² of 10.1 in r²SCAN+rVV10, 9.9 in PBEsol and 10 in the LDA. Its own record lists a doubt.", "r²SCAN+rVV10": 25.6, "PBEsol": 24.0, "LDA": 27.2}, {"member": "1 Sb for Ti", "r²SCAN+rVV10": 24.1, "PBEsol": 21.9, "LDA": 26.1}, {"member": "1 Ta for Ti", "note": "As the cell repeats, its added Ga and Ta atoms form endless rows of sites under 4 Å apart.", "r²SCAN+rVV10": 23.3, "PBEsol": 21.4, "LDA": 25.0}, {"member": "1 V for Ti", "note": "By formal charges, its ions' shifts give a polarisation in µC/cm² of 4.2 in r²SCAN+rVV10, 4.2 in PBEsol and 3.9 in the LDA. Its own record lists a doubt.", "r²SCAN+rVV10": 22.5, "PBEsol": 21.0, "LDA": 22.8}, {"member": "1 interstitial H", "note": "By formal charges, its ions' shifts give a polarisation in µC/cm² of 2.4 in r²SCAN+rVV10, 2.3 in PBEsol and 2.1 in the LDA.", "r²SCAN+rVV10": 22.5, "PBEsol": 20.6, "LDA": 24.5}, {"member": "1 interstitial Li", "r²SCAN+rVV10": 20.6, "PBEsol": 18.6, "LDA": 22.5}], "agreement": {"margin": 0.4, "all methods": {"on_each_member's_sign": {"agree": 7, "disagree": 0}, "on_each_pair's_order": {"agree": 15, "disagree": 0, "too_close_to_tell": 6}}, "PBEsol against r²SCAN+rVV10": {"on_each_member's_sign": {"agree": 7, "disagree": 0}, "on_each_pair's_order": {"agree": 16, "disagree": 0, "too_close_to_tell": 5}, "mean_difference": -1.8, "mean_absolute_difference_as_percent_of_the_mean_size": 7.8, "mean_absolute_difference_in_changes_between_members_as_percent_of_their_mean_size": 17.9}, "LDA against r²SCAN+rVV10": {"on_each_member's_sign": {"agree": 7, "disagree": 0}, "on_each_pair's_order": {"agree": 17, "disagree": 0, "too_close_to_tell": 4}, "mean_difference": 1.57, "mean_absolute_difference_as_percent_of_the_mean_size": 6.8, "mean_absolute_difference_in_changes_between_members_as_percent_of_their_mean_size": 33.7}}}, {"quantity": "the permittivity between fields of ±1 MV/cm along the most polarisable axis", "methods_and_checks": ["DFT in VASP at 0 K, in small ordered cells, from structures that the learned potential PET-MAD proposed. Each functional has its own relaxations. Of the checks against measurements that bear on such cells, r²SCAN+rVV10 passed none and missed 1, as the members' records say. A doped cell is one arrangement in one shape of cell, either of which can decide the sign of a change."], "members": [{"member": "1 Cl for O", "note": "Its own record lists a doubt.", "r²SCAN+rVV10": 57.8, "PBEsol": 62.0, "LDA": 54.8}, {"member": "1 P for Ti", "note": "As the cell repeats, its added Ga and P atoms form endless rows of sites under 4 Å apart. Its own record lists a doubt.", "r²SCAN+rVV10": 47.7, "PBEsol": 52.0, "LDA": 42.3}, {"member": "1 Sb for Ti", "r²SCAN+rVV10": 50.1, "PBEsol": 55.0, "LDA": 45.4}, {"member": "1 Ta for Ti", "note": "As the cell repeats, its added Ga and Ta atoms form endless rows of sites under 4 Å apart.", "r²SCAN+rVV10": 52.7, "PBEsol": 58.0, "LDA": 48.2}, {"member": "1 V for Ti", "note": "The field switches it in the LDA. Its own record lists a doubt.", "r²SCAN+rVV10": 54.9, "PBEsol": 58.8, "LDA": 84.8}, {"member": "1 interstitial H", "r²SCAN+rVV10": 53.9, "PBEsol": 58.7, "LDA": 48.6}, {"member": "1 interstitial Li", "r²SCAN+rVV10": 58.1, "PBEsol": 64.5, "LDA": 52.4}], "agreement": {"margin": 1.6, "all methods": {"on_each_member's_sign": {"agree": 7, "disagree": 0}, "on_each_pair's_order": {"agree": 15, "disagree": 3, "too_close_to_tell": 3}}, "PBEsol against r²SCAN+rVV10": {"on_each_member's_sign": {"agree": 7, "disagree": 0}, "on_each_pair's_order": {"agree": 17, "disagree": 0, "too_close_to_tell": 4}, "mean_difference": 4.83, "mean_absolute_difference_as_percent_of_the_mean_size": 9.0, "mean_absolute_difference_in_changes_between_members_as_percent_of_their_mean_size": 21.1}, "LDA against r²SCAN+rVV10": {"on_each_member's_sign": {"agree": 7, "disagree": 0}, "on_each_pair's_order": {"agree": 16, "disagree": 2, "too_close_to_tell": 3}, "mean_difference": 0.186, "mean_absolute_difference_as_percent_of_the_mean_size": 15.6, "mean_absolute_difference_in_changes_between_members_as_percent_of_their_mean_size": 230.3}}}, {"quantity": "the gap, in eV", "methods_and_checks": ["DFT in VASP at 0 K, in small ordered cells, from structures that the learned potential PET-MAD proposed. Each functional has its own relaxations, but for the hybrids and any G₀W₀, which are on the r²SCAN+rVV10 structures. Of the checks against measurements that bear on such cells, HSE06 passed 1 and missed none, as the members' records say. A doped cell is one arrangement in one shape of cell, either of which can decide the sign of a change."], "members": [{"member": "1 Cl for O", "note": "Its own record lists a doubt.", "r²SCAN+rVV10": 2.57, "PBEsol": 2.18, "LDA": 2.14, "HSE06": 3.71, "dielectric-dependent hybrid": 3.58}, {"member": "1 P for Ti", "note": "As the cell repeats, its added Ga and P atoms form endless rows of sites under 4 Å apart. Its own record lists a doubt.", "r²SCAN+rVV10": 2.51, "PBEsol": 2.12, "LDA": 2.09, "HSE06": 3.66, "dielectric-dependent hybrid": 3.6}, {"member": "1 Sb for Ti", "r²SCAN+rVV10": 2.65, "PBEsol": 2.27, "LDA": 2.23, "HSE06": 3.82, "dielectric-dependent hybrid": 3.72}, {"member": "1 Ta for Ti", "note": "As the cell repeats, its added Ga and Ta atoms form endless rows of sites under 4 Å apart.", "r²SCAN+rVV10": 2.6, "PBEsol": 2.21, "LDA": 2.18, "HSE06": 3.76, "dielectric-dependent hybrid": 3.63}, {"member": "1 V for Ti", "note": "Its own record lists a doubt.", "r²SCAN+rVV10": 2.29, "PBEsol": 2.01, "LDA": 1.93, "HSE06": 3.41, "dielectric-dependent hybrid": 3.29}, {"member": "1 interstitial H", "r²SCAN+rVV10": 2.55, "PBEsol": 2.15, "LDA": 2.14, "HSE06": 3.7, "dielectric-dependent hybrid": 3.56}, {"member": "1 interstitial Li", "r²SCAN+rVV10": 2.52, "PBEsol": 2.13, "LDA": 2.1, "HSE06": 3.67, "dielectric-dependent hybrid": 3.53}], "agreement": {"margin": 0.02, "all methods": {"on_each_member's_sign": {"agree": 7, "disagree": 0}, "on_each_pair's_order": {"agree": 16, "disagree": 1, "too_close_to_tell": 4}}, "PBEsol against r²SCAN+rVV10": {"on_each_member's_sign": {"agree": 7, "disagree": 0}, "on_each_pair's_order": {"agree": 18, "disagree": 0, "too_close_to_tell": 3}, "mean_difference": -0.374, "mean_absolute_difference_as_percent_of_the_mean_size": 14.8, "mean_absolute_difference_in_changes_between_members_as_percent_of_their_mean_size": 29.0}, "LDA against r²SCAN+rVV10": {"on_each_member's_sign": {"agree": 7, "disagree": 0}, "on_each_pair's_order": {"agree": 19, "disagree": 0, "too_close_to_tell": 2}, "mean_difference": -0.411, "mean_absolute_difference_as_percent_of_the_mean_size": 16.3, "mean_absolute_difference_in_changes_between_members_as_percent_of_their_mean_size": 17.6}, "HSE06 against r²SCAN+rVV10": {"on_each_member's_sign": {"agree": 7, "disagree": 0}, "on_each_pair's_order": {"agree": 19, "disagree": 0, "too_close_to_tell": 2}, "mean_difference": 1.15, "mean_absolute_difference_as_percent_of_the_mean_size": 45.4, "mean_absolute_difference_in_changes_between_members_as_percent_of_their_mean_size": 14.5}, "dielectric-dependent hybrid against r²SCAN+rVV10": {"on_each_member's_sign": {"agree": 7, "disagree": 0}, "on_each_pair's_order": {"agree": 17, "disagree": 1, "too_close_to_tell": 3}, "mean_difference": 1.03, "mean_absolute_difference_as_percent_of_the_mean_size": 40.8, "mean_absolute_difference_in_changes_between_members_as_percent_of_their_mean_size": 31.3}}}]}